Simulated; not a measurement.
{"formula": "TlSrLaCuO5", "space_group": "P4mm", "property": "relaxed structure and formation energy", "method": {"name": "r²SCAN+U (U = 3 eV on Cu)", "program": "dft", "known_error": "On oxides, oxysalts and halides of mono- and divalent Cu in our tests, each left out of the fit of its elements' energies, it missed measured formation enthalpies by 0.02 eV per atom on average. Its competing phases and elements may have used any of our builds. Put on one zero, their energies agreed within 0.13 meV per atom in nine of ten, but about one magnetic run in fifty ended in another state."}, "notes": ["A learned potential took the relaxation's first steps, and DFT finished it. No distortion of lower symmetry was looked for, except any that an order of spins or orbitals brings, so the crystal may be unstable against one.", "The values with spin–orbit coupling rest on a further run, with no atom moved and the spins started along c. All the others leave it out.", "The hull is built from a list of measured and predicted phases of these elements, in the same method. Most of those were relaxed by a learned potential and then loosely by DFT, which in a few left the potential's cell as it was.", "The energies of the metals with a U, and of O₂, F₂ and Cl₂, each have a shift that is fitted to measured formation enthalpies.", "A label such as O1 counts that element's sites, in the structure's order.", "Our list of phases has no other structure of this formula, so none was compared.", "The relaxed crystal is itself among the listed phases, one from the Materials Project.", "Its gap is called direct or indirect in the zone of the magnetic cell, which is twice as large as the crystal's primitive cell and folds its bands.", "In our tests on ten oxides and oxychlorides of divalent Cu, the gap in r²SCAN with a U missed measured ones by 0.4 eV on average, and was from 1.0 too narrow to 0.4 too wide.", "r²SCAN+U can choose the wrong magnetic order, or give one to a crystal that really has none.", "Where Cu is beyond divalent, the gap and the moments can be false: r²SCAN with a U gave both to LaCuO₃, whose films are paramagnetic metals (Wang et al., arXiv:2504.07369, 2025)."], "caution": "Some of these results are doubtful; see the notes after them.", "values": {"formation_energy_eV_per_atom": -2.192, "energy_above_hull_meV_per_atom": 7, "band_gap_eV": 1.1, "gap_is_direct": false, "least_direct_gap_eV": 1.86, "density_g_per_cm3": 7.55, "volume_Å3_per_atom": 14.04, "magnetic_order": "antiferromagnetic", "kind_of_order_is_decided_in_this_method": true, "net_moment_μB_per_formula_unit": 0.0, "formation_energy_with_spin_orbit_eV_per_atom": -2.184, "band_gap_with_spin_orbit_eV": 1.12, "dimensions_of_bonding": 3, "is_polar": true, "nearest_neighbours_Å": {"Cu–O": 1.9, "Tl–O": 2.04, "La–O": 2.52, "Sr–O": 2.69}, "neighbours": {"Tl": "6 O (1 at 2.04, 1 at 2.06 and 4 at 2.68 Å, the nearest two 180° apart)", "Sr": "9 O (1 at 2.69, 4 at 2.72 and 4 at 2.73 Å)", "La": "9 O (5 at 2.52 and 4 at 2.74 Å)", "Cu": "6 O (4 at 1.90, 1 at 2.31 and 1 at 2.42 Å) [CuO₆ octahedron, uneven bonds, angles 85 to 95°]", "O1": "1 Tl at 2.04 Å, 1 Cu at 2.31 Å (Tl–O–Cu 180°) and 4 Sr at 2.72 Å", "O2": "1 Tl at 2.06 Å, 1 Cu at 2.42 Å (Tl–O–Cu 180°) and 4 La at 2.74 Å", "O3": "1 La at 2.52 Å, 4 Tl at 2.68 Å and 1 Sr at 2.69 Å", "O4": "2 Cu at 1.90 Å (170° apart), 2 La at 2.52 Å and 2 Sr at 2.73 Å"}, "shortest_distances_of_other_pairs_Å": {"Sr–Cu": 3.23, "La–Cu": 3.23, "Sr–La": 3.62, "Tl–Sr": 3.69, "Tl–La": 3.77, "Tl–Tl": 3.78, "Sr–Sr": 3.78, "La–La": 3.78, "Cu–Cu": 3.78}, "lowest_mixture_of_other_formulas": [{"formula": "La2CuO4", "space_group": "I4/mmm", "share_of_atoms": 0.389, "formation_energy_eV_per_atom": -2.946, "structure_is_from": "the Materials Project"}, {"formula": "Tl2SrO4", "space_group": "Pnma", "share_of_atoms": 0.389, "formation_energy_eV_per_atom": -1.571, "structure_is_from": "the Materials Project"}, {"formula": "SrCuO2", "space_group": "Cmcm", "share_of_atoms": 0.222, "formation_energy_eV_per_atom": -1.993, "structure_is_from": "the Materials Project"}], "energy_above_that_mixture_meV_per_atom": 7}, "structure": {"cell": {"a": 3.782, "c": 8.835}, "sites": [["Tl", "1a", 0, 0, 0], ["Sr", "1b", 0.5, 0.5, 0.2883], ["La", "1b", 0.5, 0.5, 0.6985], ["Cu", "1a", 0, 0, 0.4926], ["O", "1a", 0, 0, 0.2311], ["O", "1a", 0, 0, 0.7671], ["O", "1b", 0.5, 0.5, 0.984], ["O", "2c", 0.5, 0, 0.5107]], "relaxed_in": "r²SCAN+U (U = 3 eV on Cu)", "before_relaxation": {"source": "a calculated one from the Materials Project", "space_group": "P4mm", "cell": {"a": 3.808, "c": 8.94}, "sites": [["Tl", "1a", 0, 0, 0], ["Sr", "1b", 0.5, 0.5, 0.287], ["La", "1b", 0.5, 0.5, 0.7003], ["Cu", "1a", 0, 0, 0.4949], ["O", "1a", 0, 0, 0.2338], ["O", "1a", 0, 0, 0.7654], ["O", "1b", 0.5, 0.5, 0.9817], ["O", "2c", 0.5, 0, 0.5136]]}}, "notes_on_the_results": {"notes": ["Through its 6 O, Tl shares edges with 4 Tl, 4 Sr and 4 La, and corners with 4 Tl (Tl–O–Tl 174°) and 2 Cu. Through its 9 O, Sr shares faces with 4 Sr, 1 La and 4 Cu, edges with 4 Tl, and corners with 4 Sr and 5 La. Through its 9 O, La shares faces with 1 Sr, 4 La and 4 Cu, edges with 4 Tl, and corners with 5 Sr and 4 La. Through its 6 O, Cu shares faces with 4 Sr and 4 La, and corners with 2 Tl and 4 Cu (Cu–O–Cu 170°).", "The formation energy is relative to hcp Tl, fcc Sr (ferromagnetic in r²SCAN, unlike the real metal; the moments lower that metal by about 8 meV per Sr atom), double hcp La, Cu's fitted energy and O₂'s fitted energy.", "Occupations of the d shells' natural orbitals, out of 1 for each spin, with U = 3 eV on Cu: Cu, majority 1.00 × 3, 0.97 × 2 and minority 1.00 × 3, 0.96, 0.43.", "The electrons with a U may settle in several states, and this is the lowest that a search found in this cell."]}, "run_times": {"relaxation_and_ground_state": ["The learned potential PET-MAD, first guess at the structure, which DFT may not use (9 atoms): 11 s on 4 vCPUs (AMD EPYC).", "r²SCAN+U single point, 13 runs: from 15 s (18 atoms, 32 k-points, spin-polarised, light settings) to 74 s (9 atoms, 648 k-points, spin-polarised) on 4 vCPUs (Intel Xeon), summing to 6.7 min.", "r²SCAN+U single point, 2 runs (18 atoms, spin-polarised, light settings): 15 s (128 k-points) and 17 s (108 k-points) on 16 vCPUs (Intel Xeon).", "r²SCAN+U search for the lowest filling of the orbitals, 2 runs (spin-polarised, light settings): 17 s (18 atoms, 9 k-points) and 29 s (9 atoms, 18 k-points) on 4 vCPUs (Intel Xeon).", "r²SCAN+U relaxation, 3 runs (spin-polarised): from 23 s (9 atoms, 294 k-points, 6 steps) to 39 s (9 atoms, 648 k-points, 6 steps) on 16 vCPUs (Intel Xeon), summing to 85 s.", "r²SCAN+U single point with band energies, 2 runs (18 atoms, 147 k-points, spin-polarised): 26 s (bands at 30 k-points) and 44 s (bands at 50 k-points) on 16 vCPUs (Intel Xeon).", "r²SCAN+U single point with band energies (18 atoms, 32 k-points, bands at 9 k-points, spin-polarised): 23 s on 4 vCPUs (Intel Xeon).", "r²SCAN+U+SOC single point with band energies (18 atoms, 32 k-points, bands at 9 k-points): 10 s on 16 vCPUs (AMD EPYC).", "Together these used 85 vCPU-minutes."]}}